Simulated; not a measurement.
{"formula": "Sr6Co5O15", "space_group": "C2", "property": "lattice thermal conductivity", "of": {"temperature_K": 300}, "method": {"name": "the phonons' Boltzmann equation with three-phonon, four-phonon and isotope scattering but none by spins, and wave-like tunnelling between branches, on forces from r²SCAN+U", "program": "The DFT code, phono3py 4.13 and FourPhonon 1.3, with our own scripts for the force constants", "known_error": "In our test of r²SCAN near 300 K on 44 crystals that are bonded in three dimensions, it lay typically 13% above single crystals' measured values and 50% above polycrystals', and one in ten was off by a factor of 2. None of those was a metal or a magnet, or held hydrogen."}, "notes": ["Those differ slightly, which adds to the error of any difference between the runs, and can by itself fail a check.", "The crystal is taken as perfectly ordered, and any mixing of its elements on one kind of site, as in a solid solution, would usually lower the conductivity, and greatly if their masses differ widely.", "The conductivity is a mean over directions, for the perfect lattice as it is at 0 K, whether or not that survives to this temperature.", "The force constants were fitted to the forces in 142 randomly displaced supercells, with Born charges found by perturbation theory with PBEsol+U, on the crystal as relaxed in that, with a U of 3.32 eV on Co.", "The forces are those of the ferrimagnetic state that was calculated, at 0 K. Heat that the spins carry is left out, and so is their scattering of phonons. That scattering would lower the lattice's part, above all where the spins are disordered. In our test at 300 K, MnF₂, MnO and MnTe, and NiO and Fe₂O₃ with a U, came out at 0.7 to 1.4 times their measured conductivities, but Cr₂O₃ at 3.4 times.", "The strongest bonds set the cubic forces' share, which says little of a loosely held atom.", "The carriers' medians are weighted by the heat that each mode carries, and that of the free path needn't be the product of the other two. These medians follow whichever modes still carry the heat, so more scattering can raise them.", "The carriers' speed along a direction is only its part that way, and the figures that name no direction are of the mean.", "Branches are counted from the lowest at each wavevector.", "The phonons' mesh has 250 wavevectors, and a listed mode's share of the heat is that of all its equivalent wavevectors together. The modes nearest Γ also stand for the longer waves that the mesh misses, so their shares, and those of the lowest frequencies, depend on the mesh.", "Tunnelling between branches is in the conductivity, and is left out of the shares of the heat and of the medians.", "An element's sites are numbered in the order in which the structure lists them.", "The heat capacity and the diffusivity too are the vibrations' alone.", "Wavevectors q are in the reciprocal axes of the conventional cell.", "The remaining notes are on the crystal's structure and ground state.", "In our tests on oxides, the gap in r²SCAN with a U missed measured ones by 0.5 eV on average, and was about as often too wide as too narrow.", "r²SCAN+U can choose the wrong magnetic order, or give one to a crystal that really has none.", "With a U, an order of the d orbitals can distort a crystal far more than it really does."], "caution": "The crystal's structure or ground state is in some doubt; see the notes after the results.", "structure": {"cell": {"a": 9.965, "b": 9.523, "c": 6.892, "beta": 93.07}, "sites": [["Sr", "2a", 0, 0, 0], ["Sr", "2b", 0, 0.8281, 0.5], ["Sr", "4c", 0.1531, 0.2977, 0.8125], ["Sr", "4c", 0.1815, 0.4617, 0.3575], ["Co", "2a", 0, 0.6371, 0], ["Co", "4c", 0.0984, 0.1423, 0.4008], ["Co", "4c", 0.2036, 0.6414, 0.7998], ["O", "2b", 0, 0.2971, 0.5], ["O", "4c", 0.0408, 0.5372, 0.78], ["O", "4c", 0.077, 0.064, 0.6544], ["O", "4c", 0.0819, 0.7832, 0.8515], ["O", "4c", 0.1231, 0.2301, 0.1557], ["O", "4c", 0.1891, 0.6048, 0.059], ["O", "4c", 0.193, 0.99, 0.2865], ["O", "4c", 0.2218, 0.7085, 0.5404]], "relaxed_in": "r²SCAN+U (U = 2.3 eV on Co)", "starting_structure": "a calculated one from the Materials Project"}, "values": {"conductivity_W_per_m_K": 2.7, "conductivity_by_axis_W_per_m_K": {"a": 3.9, "b": 1.4, "c": 2.8}, "principal_conductivities_W_per_m_K": [1.4, 1.7, 4.9], "isotopically_pure_conductivity_W_per_m_K": 2.7, "conductivity_in_100_nm_grains_W_per_m_K": 2.4, "conductivity_by_axis_within_one_100_nm_grain_W_per_m_K": {"a": 3.5, "b": 1.2, "c": 2.5}, "frequency_below_which_heat_is_carried_in_100_nm_grains_cm-1": {"50%": 83, "90%": 356}, "percent_of_heat_by_the_lowest_three_branches_in_100_nm_grains": 42, "lattice_thermal_diffusivity_mm2_per_s": 1.0, "isochoric_heat_capacity_MJ_per_m3_K": 2.58, "heat_carriers": {"median_free_path_nm": 5.7, "median_speed_km_per_s": 2.9, "median_lifetime_ps": 2.9, "percent_of_heat_capacity_that_carries_half_the_heat": 2.1}, "heat_carriers_along_the_best_direction": {"median_speed_km_per_s": 2.6, "median_lifetime_ps": 1.5, "percent_of_heat_capacity_that_carries_half_the_heat": 1.8}, "heat_carriers_along_the_worst_direction": {"median_speed_km_per_s": 1.9, "median_lifetime_ps": 3.7, "percent_of_heat_capacity_that_carries_half_the_heat": 0.39}, "frequency_below_which_heat_is_carried_cm-1": {"50%": 76, "90%": 352}, "percent_of_heat_by_frequency_cm-1": {"0 to 50": 28, "50 to 100": 32, "100 to 150": 6, "150 to 200": 4, "200 to 250": 5, "250 to 300": 8, "300 to 350": 7, "350 to 400": 5, "400 to 450": 3, "over 450": 2}, "percent_of_heat_by_branch": {"1": 18, "2": 18, "3": 11, "4": 11, "5": 1, "6": 1, "7 to 78": 40}, "modes_that_carry_the_most_heat": [{"branch": 3, "at": "q = (1/5, 0, 0)", "equivalent_wavevectors": 2, "frequency_cm-1": 43, "speed_km_per_s": 6.0, "lifetime_ps": 12, "percent_of_heat": 3.3}, {"branch": 1, "at": "q = (1/5, 1/5, 0)", "equivalent_wavevectors": 4, "frequency_cm-1": 30, "speed_km_per_s": 3.1, "lifetime_ps": 18, "percent_of_heat": 2.5}, {"branch": 2, "at": "q = (1/5, 0, 0)", "equivalent_wavevectors": 2, "frequency_cm-1": 24, "speed_km_per_s": 3.5, "lifetime_ps": 25, "percent_of_heat": 2.3}, {"branch": 1, "at": "q = (0, 0, 1/5)", "equivalent_wavevectors": 2, "frequency_cm-1": 31, "speed_km_per_s": 3.1, "lifetime_ps": 18, "percent_of_heat": 2.1}, {"branch": 1, "at": "q = (1/5, 0, 0)", "equivalent_wavevectors": 2, "frequency_cm-1": 19, "speed_km_per_s": 2.9, "lifetime_ps": 30, "percent_of_heat": 1.9}, {"branch": 1, "at": "q = (0, 1/5, 1/5)", "equivalent_wavevectors": 4, "frequency_cm-1": 38, "speed_km_per_s": 3.0, "lifetime_ps": 12, "percent_of_heat": 1.9}, {"branch": 2, "at": "q = (1/5, 1/5, 0)", "equivalent_wavevectors": 4, "frequency_cm-1": 36, "speed_km_per_s": 3.4, "lifetime_ps": 12, "percent_of_heat": 1.9}, {"branch": 4, "at": "q = (0, 0, 1/5)", "equivalent_wavevectors": 2, "frequency_cm-1": 55, "speed_km_per_s": 5.5, "lifetime_ps": 5.1, "percent_of_heat": 1.9}], "heat_capacity_weighted_anharmonic_linewidth_percent_of_frequency": 2.8, "cubic_forces_at_classical_thermal_displacements_percent_of_harmonic": 15, "four_phonon_percent_of_heat_carrying_phonons_scattering": 15, "tunnelling_percent_of_conductivity": 26}, "ground_state": {"method": "r²SCAN+U", "program": "dft", "energy_above_hull_meV_per_atom": 0, "magnetic_order": "ferrimagnetic", "kind_of_order_is_decided_in_this_method": false}, "notes_on_the_results": {"notes": ["The direction of the lowest principal value lies along b.", "The conductivity would be 25% higher without four-phonon scattering, and unchanged in the relaxation-time approximation.", "Our own correction for the longest sound waves, which phono3py's mesh samples poorly, gives 9% of the conductivity.", "The grains' walls are taken to scatter every phonon. The conductivity in grains includes 0.70 W/(m K) of tunnelling, which was calculated again with the walls' scattering added to the modes' widths. The values by axis within one grain include tunnelling.", "Tunnelling isn't calculated again for the mean values without four-phonon scattering and with one isotope of each element, but is held at 0.70 W/(m K).", "By the fitted force constants, the lowest optical mode at Γ is 36 cm⁻¹, with 45% of its kinetic energy on O (15% on O4 and 14% on O6), 45% on Sr (28% on Sr3 and 13% on Sr2) and 11% on Co; and the lowest mode of the waves that double the cell, at the zone-boundary point q = (1, 0, 0), is 47 cm⁻¹, with 44% of its kinetic energy on O (13% on O4 and 12% on O6), 31% on Co (13% on Co3 and 11% on Co2) and 25% on Sr (12% on Sr3). Under 40 cm⁻¹ the fit can be off by tens of cm⁻¹, and can hide a weak instability. A mode can be low because its atoms are heavy, so these shares needn't show which atom is held most loosely.", "A separate calculation of its harmonic spectrum, by frozen waves, found no imaginary mode at its own wavevectors.", "The remaining notes are on the crystal's structure and ground state.", "The crystal's relaxation began in space group R32 with 26 atoms in the primitive cell, and didn't keep that symmetry.", "The magnetic order is undecided, since the lowest states are too close to rank with confidence."]}, "run_times": {"this_property": ["Drawing of randomly displaced supercells: 7 s on 4 vCPUs (AMD EPYC).", "r²SCAN+U single point, with its SCF unconverged, 3 runs (130 atoms, spin-polarised): from 19 min (4 k-points) to 2.9 h (12 k-points) on 16 vCPUs (AMD EPYC), summing to 3.5 h.", "r²SCAN+U single point, 3 runs (130 atoms, spin-polarised): from 95 min (12 k-points) to 2.0 h (4 k-points) on 32 vCPUs, summing to 5.3 h.", "r²SCAN+U single point, 143 runs (spin-polarised): from 62 s (78 atoms, 6 k-points) to 19 min (130 atoms, 9 k-points) on 16 vCPUs, summing to 13 h.", "PBEsol+U single point, 2 runs (26 atoms, 32 k-points, spin-polarised): 36 to 48 s each on 4 vCPUs (AMD EPYC).", "PBEsol+U single point (26 atoms, 128 k-points, spin-polarised): 49 s on 16 vCPUs (AMD EPYC).", "PBEsol+U search for the lowest filling of the orbitals (26 atoms, 12 k-points, spin-polarised, light settings): 3.1 min on 4 vCPUs (AMD EPYC).", "PBEsol+U relaxation, 2 runs (26 atoms, spin-polarised): 48 s (128 k-points, 2 steps) and 65 s (54 k-points, 8 steps) on 16 vCPUs (AMD EPYC).", "PBEsol+U single point with band energies, 2 runs (26 atoms, 128 k-points, spin-polarised): 91 s (bands at 130 k-points) and 95 s (bands at 27 k-points) on 16 vCPUs.", "PBEsol+U DFPT permittivity and Born charges with their ground state (26 atoms, 128 k-points, 128-point k-mesh for the field's response in a reduced basis, spin-polarised): 11 min on 32 vCPUs (AMD EPYC).", "phono3py and FourPhonon, phonon Boltzmann transport with three-phonon scattering and randomly sampled four-phonon processes, after a fit of force constants to given forces (26 atoms, 250 three-phonon q-points): 23 min on 16 vCPUs (Intel Xeon).", "Together these used 448 vCPU-hours."]}}